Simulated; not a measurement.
{"formula": "Y8IrZn2", "space_group": "C2/m", "property": "magnetic moments under pressure", "method": {"name": "r²SCAN, from cells of slightly less and more volume with the shape and atoms relaxed, at 0 K", "program": "dft", "known_error": "In our tests of r²SCAN on three strongly magnetic metals, the net moment's fall with pressure was within 12% of the measured one in two of them, but three times too small in YFe₂, and in 29 crystals whose d ln m/d ln V was 1 or more, another meta-GGA found no magnetic order in half, and typically differed by a factor of two in the rest."}, "notes": ["The values leave out spin–orbit coupling."], "caution": "The crystal's structure or ground state is in some doubt; see the notes after the results.", "values": {"log_moment_slope_with_log_volume": 4.03, "hydrostatic_bulk_modulus_GPa": 54.9}, "structure": {"cell": {"a": 17.658, "b": 5.122, "c": 6.721, "beta": 105.14}, "sites": [["Y", "4i", 0.0878, 0, 0.4337], ["Y", "4i", 0.1598, 0, 0.9681], ["Y", "4i", 0.2979, 0, 0.676], ["Y", "4i", 0.4705, 0, 0.2095], ["Ir", "2a", 0, 0, 0], ["Zn", "4i", 0.3114, 0, 0.2675]], "relaxed_in": "r²SCAN", "starting_structure": "a calculated one from the Alexandria database"}, "ground_state": {"method": "r²SCAN", "program": "dft", "energy_above_hull_meV_per_atom": 49, "magnetic_order": "ferromagnetic", "kind_of_order_is_decided_in_this_method": false}, "notes_on_the_results": {"notes": ["With 2% less and more volume (steps of 0.02 in ln V), and the shape and atoms relaxed, in the same magnetic order, the pressure changes by +1.14 and −1.06 GPa, which is a bulk modulus of 54.9 GPa. Each 1% of volume changes a by 0.31%, b by 0.37% and c by 0.25%, and the angles too.", "The integral of the spin density's size, which is 0.06 μB per atom, changes by −8.07% when squeezed and by +8.05% when stretched, so d ln m/d ln V is 4.03. The net moment changes by −0.017 and +0.017 μB per formula unit.", "The remaining notes are on the crystal's structure and ground state.", "The magnetic order is undecided, since the lowest states are too close to rank with confidence. DFT often gives a metal weak moments that the real one lacks, so this one's may not be real."]}, "run_times": {"this_property": ["r²SCAN relaxation in a fixed cell, 9 runs (11 atoms, 320 k-points, spin-polarised): from 71 s (2 steps) to 7.3 min (5 steps) on 16 vCPUs (Intel Xeon), summing to 25 min."]}}